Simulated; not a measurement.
{"formula": "ZrTi4Ir", "space_group": "C2/m", "property": "relaxed structure and formation energy", "method": {"name": "r²SCAN", "program": "dft", "known_error": "On alloys and other crystals with few anions or none in our tests, it missed measured formation enthalpies by 0.05 eV per atom and volumes by 1.5% on average. Its competing phases and elements may have used any of our builds. Put on one zero, their energies agreed within 0.13 meV per atom in nine of ten, but about one magnetic run in fifty ended in another state."}, "notes": ["A learned potential took the relaxation's first steps, and DFT finished it. No distortion of lower symmetry was looked for, except any that an order of spins or orbitals brings, so the crystal may be unstable against one.", "The values with spin–orbit coupling rest on a further run, with no atom moved and the spins started along c. All the others leave it out.", "The hull is built from a list of measured and predicted phases of these elements, in the same method. Most of those were relaxed by a learned potential and then loosely by DFT, which in a few left the potential's cell as it was.", "In our tests the cohesive energies of 22 transition metals missed by 0.4 eV per atom on average, and a compound carries its elements' errors in proportion.", "The states at the Fermi level are averaged over about 0.1 eV.", "A label such as Ti1 counts that element's sites, in the structure's order.", "The formation energy is relative to ω-Zr (lower in r²SCAN than its usual form), ω-Ti (lower in r²SCAN than its usual form) and fcc Ir.", "Our list of phases has no other structure of this formula, so none was compared."], "caution": "Some of these results are doubtful; see the notes after them.", "values": {"formation_energy_eV_per_atom": -0.383, "energy_above_hull_meV_per_atom": 59, "cohesive_energy_eV_per_atom": 5.64, "band_gap_eV": 0.0, "states_at_fermi_level_per_eV_per_atom": 0.89, "unenhanced_sommerfeld_coefficient_mJ_per_K2_per_mol_of_atoms": 2.1, "density_g_per_cm3": 7.6, "volume_Å3_per_atom": 17.29, "magnetic_order": "antiferromagnetic", "kind_of_order_is_decided_in_this_method": false, "net_moment_μB_per_formula_unit": 0.0, "formation_energy_with_spin_orbit_eV_per_atom": -0.383, "band_gap_with_spin_orbit_eV": 0.0, "states_at_fermi_level_with_spin_orbit_per_eV_per_atom": 0.89, "dimensions_of_bonding": 3, "is_polar": false, "nearest_neighbours_Å": {"Ti–Ir": 2.58, "Ti–Ti": 2.71, "Zr–Ir": 2.78}, "neighbours": {"Zr": "2 Ir at 2.78 Å and 12 Ti (4 at 2.92, 2 at 2.93 and 6 at 3.21 Å)", "Ti1": "1 Ir at 2.58 Å, 7 Ti at 2.71 to 3.10 Å and 3 Zr (2 at 2.92 and 1 at 3.21 Å)", "Ti2": "8 Ti at 2.73 to 3.14 Å, 2 Ir at 2.76 Å and 3 Zr (1 at 2.93 and 2 at 3.21 Å)", "Ir": "6 Ti (2 at 2.58 and 4 at 2.76 Å) and 2 Zr at 2.78 Å"}, "lowest_mixture_of_other_formulas": [{"formula": "Zr2Ti3Ir", "space_group": "R-3m", "share_of_atoms": 0.5, "formation_energy_eV_per_atom": -0.475, "structure_is_by_analogy": true}, {"formula": "Ti3Ir", "space_group": "Pm-3n", "share_of_atoms": 0.333, "formation_energy_eV_per_atom": -0.614, "structure_is_from": "the Materials Project"}, {"formula": "Ti", "share_of_atoms": 0.167}], "energy_above_that_mixture_meV_per_atom": 59}, "structure": {"cell": {"a": 9.804, "b": 4.547, "c": 5.558, "beta": 123.14}, "sites": [["Zr", "2a", 0, 0, 0], ["Ti", "4i", 0.301, 0, 0.6578], ["Ti", "4i", 0.3436, 0, 0.186], ["Ir", "2c", 0, 0, 0.5]], "relaxed_in": "r²SCAN", "before_relaxation": {"source": "a calculated one from the Alexandria database", "space_group": "C2/m", "cell": {"a": 9.817, "b": 4.538, "c": 5.599, "beta": 123.55}, "sites": [["Zr", "2a", 0, 0, 0], ["Ti", "4i", 0.3026, 0, 0.6562], ["Ti", "4i", 0.3435, 0, 0.1857], ["Ir", "2c", 0, 0, 0.5]]}}, "notes_on_the_results": {"notes": ["The magnetic order is undecided, since the lowest states are too close to rank with confidence. DFT often gives a metal weak moments that the real one lacks, so this one's may not be real."]}, "run_times": {"relaxation_and_ground_state": ["The learned potential PET-MAD, first guess at the structure, which DFT may not use (6 atoms): 17 s on 4 vCPUs (AMD EPYC).", "r²SCAN single point, 14 runs (6 atoms): from 18 s (384 k-points, light settings) to 74 s (384 k-points, spin-polarised, light settings) on 4 vCPUs (Intel Xeon), summing to 8.6 min.", "r²SCAN single point, 3 runs (spin-polarised): from 14 s to 15 s (both of those: 12 atoms, 192 k-points, light settings) on 16 vCPUs (AMD EPYC), summing to 43 s.", "r²SCAN relaxation, 4 runs (6 atoms, spin-polarised): from 19 s (384 k-points, 6 steps) to 61 s (864 k-points, 5 steps) on 16 vCPUs, summing to 2.2 min.", "r²SCAN single point with band energies (6 atoms, 864 k-points, bands at 546 k-points, spin-polarised): 52 s on 16 vCPUs (Intel Xeon).", "r²SCAN single point with density of states (6 atoms, 196 k-points, 1,568-point k-mesh for the density of states, spin-polarised): 13 s on 16 vCPUs (AMD EPYC).", "r²SCAN+SOC single point with density of states (6 atoms, 196 k-points, 1,568-point k-mesh for the density of states): 51 s on 16 vCPUs (AMD EPYC).", "Together these used 1.9 vCPU-hours."]}}